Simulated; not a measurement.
{"step": "Ni(tmeda)Cl* + Al(CH3)2Cl2* → Ni(tmeda)(CH3)Cl* + Al(CH3)Cl2*", "abbreviations": {"tmeda": "tetramethylethylenediamine, C6H16N2"}, "face": "NiAl(100)", "about": "Part of a network of reactions for the thermal atomic layer deposition of NiAl on itself. The slab was cut from the crystal at rev-vdW-DF2's lattice (a = 2.881 Å), and is 8.6 Å thick, with its lowest 57% of atoms held and Al outermost. In rev-vdW-DF2 its surface energy is 26% above that of the lowest face that was tried, (110), at chemical potentials midway between those of the film's equilibria with its two neighbouring solids. In rev-vdW-DF2's tests of this slab with Cl, CO and an adatom, a finer k-mesh than the energies' moved an energy of adsorption by up to 0.02 eV (1.4%), a wider cell (where the site was the same) by 0.007 eV (0.4%), and more held layers by 0.03 eV (1.9%), where the percentages are of those energies' mean size.", "method": "Plane-wave PAW DFT in our DFT code. rev-vdW-DF2 made the structures and vibrations, from starts that learned potentials proposed, and r²SCAN+rVV10, optB88-vdW and RPBE are single points on those structures. optB88-vdW is close kin to rev-vdW-DF2, so their agreement shows little, and RPBE has no dispersion, so it binds large fragments too weakly. A star marks what is adsorbed. Each fragment is alone in its cell on a clean face, where a film that grows is crowded and rough. Energies are electronic, with no zero-point energy unless they say so. The slab is Al72Ni54, with its lowest 72 atoms held, in a cell of 1.49 nm² by 27.5 Å, with a dipole correction. Its k-mesh is 2×2 shifted for structures and 3×3 shifted for energies, which are extrapolated from a Gaussian smearing of 0.2 eV. Each energy had a search for lower electronic states. rev-vdW-DF2's also tested for a magnet, and the other methods have spin only where it found one. Wavenumbers are with the slab held still, so by the reduced mass the stretch of a bond to one of its atoms is too low, by up to about half where that atom is much the lighter. Reactants and products are each at their lowest found, and apart, from runs that aren't among those timed here. Atoms count as bonded within 1.22 times the sum of their covalent radii plus 0.1 Å, and hollows of different stacking aren't told apart.", "search": "The learned potential PET-MAD began 36 scans and 80 guesses with the bonds half made, and refined the lowest, which it also tried at 24 other places. Another learned potential climbed from 32 copies of the lowest tops. DFT tried 2 of the lowest paths, and a lower one may exist. Moves between sites and conformers are taken to be faster than the step. One calculator jumped between all these structures, which is the likely cause of any warning on its trajectory's energy.", "known_errors": ["Against 15 barriers of small molecules on Ru, Rh, Ir and NiAl, derived from measurements (three are those of functionals that match molecular beams, one of them RPBE), the mean absolute error was 0.41 eV (46% of the mean size) in rev-vdW-DF2, 0.50 (55%) in r²SCAN+rVV10, 0.35 (39%) in optB88-vdW and 0.16 (18%) in RPBE. On average rev-vdW-DF2 put the 7 from the gas 0.56 eV (77%) too low, the 5 splittings on the surface 0.29 eV (31%) too low and the 3 recombinations 0.28 eV (22%) too high. In rev-vdW-DF2, 29 differences between them of over 0.2 eV (0.87 on average) were 58% off, and 86% had the right sign. So rev-vdW-DF2 missed our pass mark (0.2 eV and 25%, with differences under 50% off and 85% right in sign). RPBE met it. Trends between faces are barely tested. No measured case had a halogen, a precursor or a large ligand, or was on Mo or a silicide.", "In all 26 whole reactions that were checked against tabulated enthalpies (of metal halides, carbonyls and RuO₄), all four methods put the way from the gaseous precursor to the film too far uphill, by a mean 1.6 to 1.9 eV a molecule (47% to 57% of the mean size). Their spread doesn't show this error, and how it's shared among the steps is unknown.", "A random 162 steps were searched again on PET-MAD alone, about three times as hard and from another seed. In rev-vdW-DF2 its top was over 0.1 eV lower (about 14% of a typical barrier) in 24, and that much higher in 11. Only 10 of the lower ones were converged saddles that lead to the products, and those were at most 0.5 eV lower.", "As a test of the program alone, VASP made r²SCAN+rVV10 single points on the same structures for 1099 steps of smaller fragments without spin. Its barriers differed from our DFT code's by a mean 0.004 eV (0.6% of their mean size), and by at most 0.03."], "outcome": "The top is a saddle that was converged on DFT's forces, with a negative curvature along its mode. DFT relaxations from its two sides gave the structures before and after it. Those could stop at 0.05 eV/Å, so either may be a shelf and no true minimum.", "top_above_the_reactants_eV": {"rev-vdW-DF2": 1.68, "r²SCAN+rVV10": 1.73, "optB88-vdW": 1.71, "RPBE": 2.2, "range": "0.52 eV, 28% of their mean size (0.05 eV without RPBE)"}, "reaction_energy_eV": {"rev-vdW-DF2": 0.35, "r²SCAN+rVV10": 0.37, "optB88-vdW": 0.35, "RPBE": 0.18, "range": "0.19 eV, 61% of their mean size (0.02 eV without RPBE)", "signs": "agree"}, "rates": {"about": "By transition-state theory, at kT/h over the highest in free energy of the top and the two sides, with no tunnelling, diffusion or count of equivalent paths. Where two fragments meet, a constant is per site, and is to be multiplied by both coverages. The adsorbate's atoms vibrate harmonically on a rigid slab, with imaginary modes and those under 50 cm⁻¹ raised to that, which understates the entropy of what is loosely bound.", "°C": [200, 300, 400], "forward": {"rev-vdW-DF2_zero_point_change_to_the_top_eV": -0.03, "rev-vdW-DF2_prefactor_over_the_top_at_300_°C_per_s": "6.4e+11", "log10_rate_constant_per_s": {"rev-vdW-DF2": [-5.8, -2.7, -0.6], "r²SCAN+rVV10": [-6.3, -3.1, -0.9], "optB88-vdW": [-6.2, -3.0, -0.8], "RPBE": [-11.3, -7.3, -4.5], "range": [5.5, 4.6, 3.9], "range_without_RPBE": [0.5, 0.4, 0.3]}}, "backward": {"rev-vdW-DF2_zero_point_change_to_the_top_eV": 0.03, "rev-vdW-DF2_prefactor_over_the_top_at_300_°C_per_s": "1.5e+11", "log10_rate_constant_per_s": {"rev-vdW-DF2": [-3.3, -0.8, 1.0], "r²SCAN+rVV10": [-3.6, -1.0, 0.7], "optB88-vdW": [-3.7, -1.1, 0.7], "RPBE": [-10.6, -6.8, -4.2], "range": [7.3, 6.0, 5.2], "range_without_RPBE": [0.4, 0.3, 0.3]}}}, "in_rev-vdW-DF2": {"apart": {"Ni(tmeda)Cl*": "Ni to 4 Al and 1 Ni; N to 1 Al; Cl to 1 Al", "Al(CH3)2Cl2*": "Cl to 1 Al (×2)", "Al(CH3)Cl2*": "Al to 1 Al; Cl to 1 Al (×2)", "Ni(tmeda)(CH3)Cl*": "Ni to 4 Al; C to 1 Al; Cl to 1 Al"}, "along_the_path": {"before": {"eV_against_the_top_on_the_structures_mesh": -1.59, "parting_Al27–C28_Å": 1.96, "forming_Ni1–C28_Å": 4.83, "bonded": "Ni to 4 Al and 1 Ni; N to 1 Al; Cl to 1 Al (×3)"}, "top": {"eV_against_the_top_on_the_structures_mesh": 0.0, "parting_Al27–C28_Å": 2.53, "forming_Ni1–C28_Å": 2.54, "bonded": "Ni to 4 Al; N to 1 Al; Cl to 1 Al (×3); C to 1 Al"}, "after": {"eV_against_the_top_on_the_structures_mesh": -0.93, "parting_Al27–C28_Å": 3.08, "forming_Ni1–C28_Å": 2.27, "bonded": "Ni to 4 Al and 1 Ni; N to 1 Al; Cl to 1 Al (×3); Al to 2 Al; C to 1 Al"}}, "at_the_top": {"bonds_to_the_slab_Å": {"Ni1–Al(s)": [2.36, 2.42, 2.52, 2.63], "N17–Al(s)": [2.27], "Cl26–Al(s)": [2.31], "C28–Al(s)": [2.08], "Cl36–Al(s)": [2.58], "Cl37–Al(s)": [2.78]}, "own_bonds_Å": {"Ni1–N6": 2.21, "C2–N6": 1.48, "N6–C7": 1.48, "N6–C11": 1.49, "C11–C14": 1.53, "C14–N17": 1.5, "N17–C18": 1.49, "N17–C22": 1.48, "Ni1–Cl26": 2.43, "Al27–C28": 2.53, "Al27–H29": 1.97, "Al27–C32": 1.95, "Al27–Cl36": 2.23, "Al27–Cl37": 2.21}, "bader_charge_e": -2.8, "bader_charges_e": {"Ni1": -0.76, "C2": 0.28, "N6": -0.92, "C7": 0.3, "C11": 0.28, "C14": 0.27, "N17": -1.08, "C18": 0.26, "C22": 0.27, "Cl26": -0.79, "Al27": 2.21, "C28": -0.71, "C32": -0.7, "Cl36": -0.91, "Cl37": -0.87}, "work_function_eV": {"clean": 4.24, "with_it": 3.07}, "largest_move_of_a_slab_atom_Å": 0.19, "wavenumbers_cm-1": "129i 38 48 61 69 74 82 85 88 101 109 118 126 128 133 137 141 150 153 177 190 196 198 212 219 228 241 246 279 289 300 316 328 336 340 352 389 419 439 446 472 490 512 603 638 652 668 772 804 847 884 955 961 967 993 1005 1048 1052 1075 1084 1117 1129 1166 1172 1177 1209 1221 1262 1294 1316 1328 1370 1380 1381 1388 1400 1402 1406 1410 1415 1420 1424 1425 1432 1437 1445 1447 1454 1460 2539 2858 2874 2888 2893 2896 2899 2915 2926 2968 2968 2977 2986 3002 3006 3007 3012 3024 3028 3036 3051 3126", "structure_Å": "Ni1 0.00 0.00 1.44; C2 -1.91 1.22 3.34; H3 -2.29 0.19 3.39; H4 -2.23 1.78 4.25; H5 -2.33 1.72 2.46; N6 -0.43 1.19 3.25; C7 0.06 0.58 4.50; H8 -0.33 1.14 5.38; H9 -0.29 -0.46 4.56; H10 1.15 0.59 4.55; C11 0.04 2.60 3.15; H12 -0.33 3.16 4.03; H13 -0.45 3.04 2.25; C14 1.56 2.72 3.04; H15 1.94 1.91 2.40; H16 2.01 2.61 4.05; N17 2.08 4.00 2.45; C18 3.48 4.14 2.95; H19 3.48 4.20 4.05; H20 4.08 3.28 2.62; H21 3.92 5.05 2.53; C22 1.32 5.16 2.95; H23 1.80 6.08 2.59; H24 0.28 5.14 2.59; H25 1.32 5.17 4.06; Cl26 -0.18 -2.23 2.38; Al27 4.75 -0.60 3.06; C28 2.42 -0.40 2.10; H29 3.35 0.23 1.94; H30 1.89 -0.01 2.97; H31 2.58 -1.47 2.23; C32 4.34 0.02 4.87; H33 4.17 1.11 4.88; H34 3.44 -0.47 5.27; H35 5.18 -0.19 5.55; Cl36 6.84 -0.06 2.51; Cl37 4.71 -2.76 2.64; Al(s) 0.07 1.81 -0.07; Al(s) -1.94 -0.15 0.00; Al(s) 0.10 -2.26 0.09; Al(s) 2.11 -0.17 0.06; Al(s) 2.19 3.87 0.19; Al(s) 6.22 -0.16 0.01; Al(s) 4.24 -2.30 -0.06"}}, "notes": ["Whatever has over nine atoms other than H is in a wider cell than the rest. Each energy is taken against its own cell's clean slab."], "run_times": ["a search for a fragment's poses with the learned potential PET-MAD (152 atoms): 1,132 s on 16 vCPUs (AMD EPYC).", "a search for a step's saddles with the learned potential PET-MAD (163 atoms): 7,936 s on 16 vCPUs (AMD EPYC).", "rev-vdW-DF2 search for a saddle and its ends in our DFT code, with the learned potential PET-MAD choosing the steps, 2 runs (163 atoms): 766 to 3,815 s each on 16 vCPUs (AMD EPYC, Intel Xeon).", "rev-vdW-DF2 relaxation of a slab in our DFT code (126 atoms): 69 s on 16 vCPUs (Intel Xeon).", "rev-vdW-DF2 single point on a slab in our DFT code, with a search for lower electronic states, 3 runs (126 to 163 atoms): 41 to 1,247 s each on 16 vCPUs (AMD EPYC, Intel Xeon).", "r²SCAN+rVV10 single point on a slab in our DFT code, with a search for lower electronic states, 2 runs (126 to 163 atoms): 311 to 422 s each on 16 vCPUs (AMD EPYC, Intel Xeon).", "optB88-vdW single point on a slab in our DFT code, with a search for lower electronic states, 2 runs (126 to 163 atoms): 97 to 259 s each on 16 vCPUs (AMD EPYC, Intel Xeon).", "RPBE single point on a slab in our DFT code, with a search for lower electronic states, 2 runs (126 to 163 atoms): 71 to 196 s each on 16 vCPUs (AMD EPYC, Intel Xeon).", "searches for saddles and their ends with a learned potential, and not DFT (163 atoms): 17 s on one shared H100.", "rev-vdW-DF2 force constants of an adsorbate by finite differences in our DFT code, 7 runs (163 atoms): 831 to 3,005 s each on 16 vCPUs (AMD EPYC, Intel Xeon)."]}